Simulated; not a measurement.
{"series": "On ZnF₂(110) with one added ZnF₂ unit, one Zn atom takes one CH₃ after another", "what_changes": "their number", "about": "These values are gathered from the members' own records, and the series may have further members that aren't given here. A pair of members is compared in the methods that have both. The methods disagree on it if two put it in opposite orders, each by more than any stated margin, and it's otherwise too close to tell if one is within that margin. Signs are counted likewise. A percentage is null where the mean size is within the margin. Agreement between methods doesn't show that they're right.", "quantities": [{"quantity": "the energy to take up the last ligand from its acid, in eV", "methods_and_checks": ["A model of a step in thermal atomic layer etching. Materials and reagents are varied systematically, so this pair needn't be a known or workable etch. Each value is the energy of its equation's right side less the left, so a large positive one is a very unfavourable step. What isn't in square brackets is a gas. Each gas is the one written molecule, though some would condense or form dimers, as those of Al and Ga do strongly. Plane-wave PAW DFT, with no zero-point terms. Learned potentials proposed the structures, r²SCAN+rVV10 converged them, and any other method is a single point on those. RPBE has no dispersion term, so can put a state that dispersion binds, as it does a large adsorbed molecule, far too high. This sort missed our check against the temperatures at which chlorosilanes and TiCl₄ begin to etch fluoride powders, which tests only an order. Over 17 cases, the energy of an atom's whole removal from one flat face in r²SCAN+rVV10 put 28 of 38 like pairs (74%) in the measured order, where the mark was 75% and chance gives 50%. Those cases rest on seven slabs, and no other ligand or sort of surface was tested. With two or more ligands on the atom, one search alone can miss a far lower form. "], "members": [{"member": "1", "note": "[surface] + CH₄ → [Zn with 1 CH₃] + HF.", "r²SCAN+rVV10": 1.42, "HSE06-D3(BJ)": 1.1, "rev-vdW-DF2": 0.96, "RPBE": 0.55, "ωB97M-V": 1.31}, {"member": "2", "note": "[Zn with 1 CH₃] + CH₄ → [Zn with 2 CH₃] + HF. With 2 CH₃, the Zn atom has moved 3.5 Å from its site. By a learned potential, the surface with 2 CH₃ on its Zn atom and 2 F fewer is metastable by about 1.9 eV.", "r²SCAN+rVV10": 1.87, "HSE06-D3(BJ)": 1.86, "rev-vdW-DF2": 1.88, "RPBE": 2.38, "ωB97M-V": 1.89}], "agreement": {"margin": 0.03, "all methods but RPBE": {"on_each_member's_sign": {"agree": 2, "disagree": 0}, "on_each_pair's_order": {"agree": 1, "disagree": 0}}, "all methods": {"on_each_member's_sign": {"agree": 2, "disagree": 0}, "on_each_pair's_order": {"agree": 1, "disagree": 0}}, "HSE06-D3(BJ) against r²SCAN+rVV10": {"on_each_member's_sign": {"agree": 2, "disagree": 0}, "on_each_pair's_order": {"agree": 1, "disagree": 0}, "mean_difference": -0.165, "mean_absolute_difference_as_percent_of_the_mean_size": 10.0, "mean_absolute_difference_in_changes_between_members_as_percent_of_their_mean_size": 68.9}, "rev-vdW-DF2 against r²SCAN+rVV10": {"on_each_member's_sign": {"agree": 2, "disagree": 0}, "on_each_pair's_order": {"agree": 1, "disagree": 0}, "mean_difference": -0.225, "mean_absolute_difference_as_percent_of_the_mean_size": 14.3, "mean_absolute_difference_in_changes_between_members_as_percent_of_their_mean_size": 104.4}, "ωB97M-V against r²SCAN+rVV10": {"on_each_member's_sign": {"agree": 2, "disagree": 0}, "on_each_pair's_order": {"agree": 1, "disagree": 0}, "mean_difference": -0.045, "mean_absolute_difference_as_percent_of_the_mean_size": 4.0, "mean_absolute_difference_in_changes_between_members_as_percent_of_their_mean_size": 28.9}, "RPBE against r²SCAN+rVV10": {"on_each_member's_sign": {"agree": 2, "disagree": 0}, "on_each_pair's_order": {"agree": 1, "disagree": 0}, "mean_difference": -0.18, "mean_absolute_difference_as_percent_of_the_mean_size": 41.9, "mean_absolute_difference_in_changes_between_members_as_percent_of_their_mean_size": 306.7}}}, {"quantity": "the energy for the atom to leave with its ligands, in eV", "methods_and_checks": ["A model of a step in thermal atomic layer etching. Materials and reagents are varied systematically, so this pair needn't be a known or workable etch. Each value is the energy of its equation's right side less the left, so a large positive one is a very unfavourable step. What isn't in square brackets is a gas. Each gas is the one written molecule, though some would condense or form dimers, as those of Al and Ga do strongly. Plane-wave PAW DFT, with no zero-point terms. Learned potentials proposed the structures, r²SCAN+rVV10 converged them, and any other method is a single point on those. RPBE has no dispersion term, so can put a state that dispersion binds, as it does a large adsorbed molecule, far too high. This sort missed our check against the temperatures at which chlorosilanes and TiCl₄ begin to etch fluoride powders, which tests only an order. Over 17 cases, the energy of an atom's whole removal from one flat face in r²SCAN+rVV10 put 28 of 38 like pairs (74%) in the measured order, where the mark was 75% and chance gives 50%. Those cases rest on seven slabs, and no other ligand or sort of surface was tested. With two or more ligands on the atom, one search alone can miss a far lower form. "], "members": [{"member": "1", "note": "[Zn with 1 CH₃] → [vacancy] + ZnF(CH₃).", "r²SCAN+rVV10": 1.76, "HSE06-D3(BJ)": 1.6, "rev-vdW-DF2": 1.38, "RPBE": 0.74, "ωB97M-V": 1.68}, {"member": "2", "note": "[Zn with 2 CH₃] → [vacancy] + Zn(CH₃)₂. With 2 CH₃, the Zn atom has moved 3.5 Å from its site. By a learned potential, the surface with 2 CH₃ on its Zn atom and 2 F fewer is metastable by about 1.9 eV.", "r²SCAN+rVV10": 1.07, "HSE06-D3(BJ)": 0.82, "rev-vdW-DF2": 0.63, "RPBE": -0.51, "ωB97M-V": 0.9}], "agreement": {"margin": 0.03, "all methods but RPBE": {"on_each_member's_sign": {"agree": 2, "disagree": 0}, "on_each_pair's_order": {"agree": 1, "disagree": 0}}, "all methods": {"on_each_member's_sign": {"agree": 1, "disagree": 1}, "on_each_pair's_order": {"agree": 1, "disagree": 0}}, "HSE06-D3(BJ) against r²SCAN+rVV10": {"on_each_member's_sign": {"agree": 2, "disagree": 0}, "on_each_pair's_order": {"agree": 1, "disagree": 0}, "mean_difference": -0.205, "mean_absolute_difference_as_percent_of_the_mean_size": 14.5, "mean_absolute_difference_in_changes_between_members_as_percent_of_their_mean_size": 13.0}, "rev-vdW-DF2 against r²SCAN+rVV10": {"on_each_member's_sign": {"agree": 2, "disagree": 0}, "on_each_pair's_order": {"agree": 1, "disagree": 0}, "mean_difference": -0.41, "mean_absolute_difference_as_percent_of_the_mean_size": 29.0, "mean_absolute_difference_in_changes_between_members_as_percent_of_their_mean_size": 8.7}, "ωB97M-V against r²SCAN+rVV10": {"on_each_member's_sign": {"agree": 2, "disagree": 0}, "on_each_pair's_order": {"agree": 1, "disagree": 0}, "mean_difference": -0.125, "mean_absolute_difference_as_percent_of_the_mean_size": 8.8, "mean_absolute_difference_in_changes_between_members_as_percent_of_their_mean_size": 13.0}, "RPBE against r²SCAN+rVV10": {"on_each_member's_sign": {"agree": 1, "disagree": 1}, "on_each_pair's_order": {"agree": 1, "disagree": 0}, "mean_difference": -1.3, "mean_absolute_difference_as_percent_of_the_mean_size": 91.9, "mean_absolute_difference_in_changes_between_members_as_percent_of_their_mean_size": 81.2}}}, {"quantity": "the energy of the whole removal from this site, in eV", "methods_and_checks": ["A model of a step in thermal atomic layer etching. Materials and reagents are varied systematically, so this pair needn't be a known or workable etch. Each value is the energy of its equation's right side less the left, so a large positive one is a very unfavourable step. What isn't in square brackets is a gas. Each gas is the one written molecule, though some would condense or form dimers, as those of Al and Ga do strongly. Plane-wave PAW DFT, with no zero-point terms. Learned potentials proposed the structures, r²SCAN+rVV10 converged them, and any other method is a single point on those. RPBE has no dispersion term, so can put a state that dispersion binds, as it does a large adsorbed molecule, far too high. This sort missed our check against the temperatures at which chlorosilanes and TiCl₄ begin to etch fluoride powders, which tests only an order. Over 17 cases, the energy of an atom's whole removal from one flat face in r²SCAN+rVV10 put 28 of 38 like pairs (74%) in the measured order, where the mark was 75% and chance gives 50%. Those cases rest on seven slabs, and no other ligand or sort of surface was tested. With two or more ligands on the atom, one search alone can miss a far lower form. "], "members": [{"member": "1", "note": "[surface] + CH₄ → [vacancy] + ZnF(CH₃) + HF.", "r²SCAN+rVV10": 3.18, "HSE06-D3(BJ)": 2.71, "rev-vdW-DF2": 2.34, "RPBE": 1.3, "ωB97M-V": 2.99}, {"member": "2", "note": "[surface] + 2 CH₄ → [vacancy] + Zn(CH₃)₂ + 2 HF.", "r²SCAN+rVV10": 4.36, "HSE06-D3(BJ)": 3.78, "rev-vdW-DF2": 3.47, "RPBE": 2.42, "ωB97M-V": 4.1}], "agreement": {"margin": 0.03, "all methods but RPBE": {"on_each_member's_sign": {"agree": 2, "disagree": 0}, "on_each_pair's_order": {"agree": 1, "disagree": 0}}, "all methods": {"on_each_member's_sign": {"agree": 2, "disagree": 0}, "on_each_pair's_order": {"agree": 1, "disagree": 0}}, "HSE06-D3(BJ) against r²SCAN+rVV10": {"on_each_member's_sign": {"agree": 2, "disagree": 0}, "on_each_pair's_order": {"agree": 1, "disagree": 0}, "mean_difference": -0.525, "mean_absolute_difference_as_percent_of_the_mean_size": 13.9, "mean_absolute_difference_in_changes_between_members_as_percent_of_their_mean_size": 9.3}, "rev-vdW-DF2 against r²SCAN+rVV10": {"on_each_member's_sign": {"agree": 2, "disagree": 0}, "on_each_pair's_order": {"agree": 1, "disagree": 0}, "mean_difference": -0.865, "mean_absolute_difference_as_percent_of_the_mean_size": 22.9, "mean_absolute_difference_in_changes_between_members_as_percent_of_their_mean_size": 4.2}, "ωB97M-V against r²SCAN+rVV10": {"on_each_member's_sign": {"agree": 2, "disagree": 0}, "on_each_pair's_order": {"agree": 1, "disagree": 0}, "mean_difference": -0.225, "mean_absolute_difference_as_percent_of_the_mean_size": 6.0, "mean_absolute_difference_in_changes_between_members_as_percent_of_their_mean_size": 5.9}, "RPBE against r²SCAN+rVV10": {"on_each_member's_sign": {"agree": 2, "disagree": 0}, "on_each_pair's_order": {"agree": 1, "disagree": 0}, "mean_difference": -1.91, "mean_absolute_difference_as_percent_of_the_mean_size": 50.7, "mean_absolute_difference_in_changes_between_members_as_percent_of_their_mean_size": 5.1}}}, {"quantity": "the energy of the whole removal from the bulk crystal, in eV", "methods_and_checks": ["A model of a step in thermal atomic layer etching. Materials and reagents are varied systematically, so this pair needn't be a known or workable etch. Each value is the energy of its equation's right side less the left, so a large positive one is a very unfavourable step. What isn't in square brackets is a gas. Each gas is the one written molecule, though some would condense or form dimers, as those of Al and Ga do strongly. Plane-wave PAW DFT, with no zero-point terms. Learned potentials proposed the structures, r²SCAN+rVV10 converged them, and any other method is a single point on those. RPBE has no dispersion term, so can put a state that dispersion binds, as it does a large adsorbed molecule, far too high. This sort missed our check against the temperatures at which chlorosilanes and TiCl₄ begin to etch fluoride powders, which tests only an order. Over 17 cases, the energy of an atom's whole removal from one flat face in r²SCAN+rVV10 put 28 of 38 like pairs (74%) in the measured order, where the mark was 75% and chance gives 50%. Those cases rest on seven slabs, and no other ligand or sort of surface was tested. With two or more ligands on the atom, one search alone can miss a far lower form. "], "members": [{"member": "1", "note": "[Zn's share of the crystal] + CH₄ → ZnF(CH₃) + HF.", "r²SCAN+rVV10": 3.47, "HSE06-D3(BJ)": 3.13, "rev-vdW-DF2": 2.72, "RPBE": 1.84, "ωB97M-V": 3.31}, {"member": "2", "note": "[Zn's share of the crystal] + 2 CH₄ → Zn(CH₃)₂ + 2 HF.", "r²SCAN+rVV10": 4.65, "HSE06-D3(BJ)": 4.2, "rev-vdW-DF2": 3.85, "RPBE": 2.97, "ωB97M-V": 4.42}], "agreement": {"margin": 0.03, "all methods but RPBE": {"on_each_member's_sign": {"agree": 2, "disagree": 0}, "on_each_pair's_order": {"agree": 1, "disagree": 0}}, "all methods": {"on_each_member's_sign": {"agree": 2, "disagree": 0}, "on_each_pair's_order": {"agree": 1, "disagree": 0}}, "HSE06-D3(BJ) against r²SCAN+rVV10": {"on_each_member's_sign": {"agree": 2, "disagree": 0}, "on_each_pair's_order": {"agree": 1, "disagree": 0}, "mean_difference": -0.395, "mean_absolute_difference_as_percent_of_the_mean_size": 9.7, "mean_absolute_difference_in_changes_between_members_as_percent_of_their_mean_size": 9.3}, "rev-vdW-DF2 against r²SCAN+rVV10": {"on_each_member's_sign": {"agree": 2, "disagree": 0}, "on_each_pair's_order": {"agree": 1, "disagree": 0}, "mean_difference": -0.775, "mean_absolute_difference_as_percent_of_the_mean_size": 19.1, "mean_absolute_difference_in_changes_between_members_as_percent_of_their_mean_size": 4.2}, "ωB97M-V against r²SCAN+rVV10": {"on_each_member's_sign": {"agree": 2, "disagree": 0}, "on_each_pair's_order": {"agree": 1, "disagree": 0}, "mean_difference": -0.195, "mean_absolute_difference_as_percent_of_the_mean_size": 4.8, "mean_absolute_difference_in_changes_between_members_as_percent_of_their_mean_size": 5.9}, "RPBE against r²SCAN+rVV10": {"on_each_member's_sign": {"agree": 2, "disagree": 0}, "on_each_pair's_order": {"agree": 1, "disagree": 0}, "mean_difference": -1.66, "mean_absolute_difference_as_percent_of_the_mean_size": 40.8, "mean_absolute_difference_in_changes_between_members_as_percent_of_their_mean_size": 4.2}}}, {"quantity": "the energy to take up the last ligand from another reagent, in eV", "methods_and_checks": ["A model of a step in thermal atomic layer etching. Materials and reagents are varied systematically, so this pair needn't be a known or workable etch. Each value is the energy of its equation's right side less the left, so a large positive one is a very unfavourable step. What isn't in square brackets is a gas. Each gas is the one written molecule, though some would condense or form dimers, as those of Al and Ga do strongly. Plane-wave PAW DFT, with no zero-point terms. Learned potentials proposed the structures, r²SCAN+rVV10 converged them, and any other method is a single point on those. RPBE has no dispersion term, so can put a state that dispersion binds, as it does a large adsorbed molecule, far too high. This sort missed our check against the temperatures at which chlorosilanes and TiCl₄ begin to etch fluoride powders, which tests only an order. Over 17 cases, the energy of an atom's whole removal from one flat face in r²SCAN+rVV10 put 28 of 38 like pairs (74%) in the measured order, where the mark was 75% and chance gives 50%. Those cases rest on seven slabs, and no other ligand or sort of surface was tested. With two or more ligands on the atom, one search alone can miss a far lower form. "], "members": [{"member": "1", "note": "[surface] + Al(CH₃)₃ → [Zn with 1 CH₃] + AlF(CH₃)₂.", "r²SCAN+rVV10": -0.75, "HSE06-D3(BJ)": -0.94, "rev-vdW-DF2": -1.14, "RPBE": -1.51, "ωB97M-V": -0.81}, {"member": "2", "note": "[Zn with 1 CH₃] + Al(CH₃)₃ → [Zn with 2 CH₃] + AlF(CH₃)₂. With 2 CH₃, the Zn atom has moved 3.5 Å from its site. By a learned potential, the surface with 2 CH₃ on its Zn atom and 2 F fewer is metastable by about 1.9 eV.", "r²SCAN+rVV10": -0.3, "HSE06-D3(BJ)": -0.18, "rev-vdW-DF2": -0.22, "RPBE": 0.32, "ωB97M-V": -0.23}], "agreement": {"margin": 0.03, "all methods but RPBE": {"on_each_member's_sign": {"agree": 2, "disagree": 0}, "on_each_pair's_order": {"agree": 1, "disagree": 0}}, "all methods": {"on_each_member's_sign": {"agree": 1, "disagree": 1}, "on_each_pair's_order": {"agree": 1, "disagree": 0}}, "HSE06-D3(BJ) against r²SCAN+rVV10": {"on_each_member's_sign": {"agree": 2, "disagree": 0}, "on_each_pair's_order": {"agree": 1, "disagree": 0}, "mean_difference": -0.035, "mean_absolute_difference_as_percent_of_the_mean_size": 29.5, "mean_absolute_difference_in_changes_between_members_as_percent_of_their_mean_size": 68.9}, "rev-vdW-DF2 against r²SCAN+rVV10": {"on_each_member's_sign": {"agree": 2, "disagree": 0}, "on_each_pair's_order": {"agree": 1, "disagree": 0}, "mean_difference": -0.155, "mean_absolute_difference_as_percent_of_the_mean_size": 44.8, "mean_absolute_difference_in_changes_between_members_as_percent_of_their_mean_size": 104.4}, "ωB97M-V against r²SCAN+rVV10": {"on_each_member's_sign": {"agree": 2, "disagree": 0}, "on_each_pair's_order": {"agree": 1, "disagree": 0}, "mean_difference": 0.005, "mean_absolute_difference_as_percent_of_the_mean_size": 12.4, "mean_absolute_difference_in_changes_between_members_as_percent_of_their_mean_size": 28.9}, "RPBE against r²SCAN+rVV10": {"on_each_member's_sign": {"agree": 1, "disagree": 1}, "on_each_pair's_order": {"agree": 1, "disagree": 0}, "mean_difference": -0.07, "mean_absolute_difference_as_percent_of_the_mean_size": 131.4, "mean_absolute_difference_in_changes_between_members_as_percent_of_their_mean_size": 306.7}}}, {"quantity": "the energy of the whole removal from this site by that reagent, in eV", "methods_and_checks": ["A model of a step in thermal atomic layer etching. Materials and reagents are varied systematically, so this pair needn't be a known or workable etch. Each value is the energy of its equation's right side less the left, so a large positive one is a very unfavourable step. What isn't in square brackets is a gas. Each gas is the one written molecule, though some would condense or form dimers, as those of Al and Ga do strongly. Plane-wave PAW DFT, with no zero-point terms. Learned potentials proposed the structures, r²SCAN+rVV10 converged them, and any other method is a single point on those. RPBE has no dispersion term, so can put a state that dispersion binds, as it does a large adsorbed molecule, far too high. This sort missed our check against the temperatures at which chlorosilanes and TiCl₄ begin to etch fluoride powders, which tests only an order. Over 17 cases, the energy of an atom's whole removal from one flat face in r²SCAN+rVV10 put 28 of 38 like pairs (74%) in the measured order, where the mark was 75% and chance gives 50%. Those cases rest on seven slabs, and no other ligand or sort of surface was tested. With two or more ligands on the atom, one search alone can miss a far lower form. "], "members": [{"member": "1", "note": "[surface] + Al(CH₃)₃ → [vacancy] + ZnF(CH₃) + AlF(CH₃)₂.", "r²SCAN+rVV10": 1.01, "HSE06-D3(BJ)": 0.67, "rev-vdW-DF2": 0.23, "RPBE": -0.76, "ωB97M-V": 0.88}, {"member": "2", "note": "[surface] + 2 Al(CH₃)₃ → [vacancy] + Zn(CH₃)₂ + 2 AlF(CH₃)₂.", "r²SCAN+rVV10": 0.02, "HSE06-D3(BJ)": -0.3, "rev-vdW-DF2": -0.73, "RPBE": -1.7, "ωB97M-V": -0.13}], "agreement": {"margin": 0.03, "all methods but RPBE": {"on_each_member's_sign": {"agree": 1, "disagree": 0, "too_close_to_tell": 1}, "on_each_pair's_order": {"agree": 1, "disagree": 0}}, "all methods": {"on_each_member's_sign": {"agree": 0, "disagree": 1, "too_close_to_tell": 1}, "on_each_pair's_order": {"agree": 1, "disagree": 0}}, "HSE06-D3(BJ) against r²SCAN+rVV10": {"on_each_member's_sign": {"agree": 1, "disagree": 0, "too_close_to_tell": 1}, "on_each_pair's_order": {"agree": 1, "disagree": 0}, "mean_difference": -0.33, "mean_absolute_difference_as_percent_of_the_mean_size": 64.1, "mean_absolute_difference_in_changes_between_members_as_percent_of_their_mean_size": 2.0}, "rev-vdW-DF2 against r²SCAN+rVV10": {"on_each_member's_sign": {"agree": 1, "disagree": 0, "too_close_to_tell": 1}, "on_each_pair's_order": {"agree": 1, "disagree": 0}, "mean_difference": -0.765, "mean_absolute_difference_as_percent_of_the_mean_size": 148.5, "mean_absolute_difference_in_changes_between_members_as_percent_of_their_mean_size": 3.0}, "ωB97M-V against r²SCAN+rVV10": {"on_each_member's_sign": {"agree": 1, "disagree": 0, "too_close_to_tell": 1}, "on_each_pair's_order": {"agree": 1, "disagree": 0}, "mean_difference": -0.14, "mean_absolute_difference_as_percent_of_the_mean_size": 27.2, "mean_absolute_difference_in_changes_between_members_as_percent_of_their_mean_size": 2.0}, "RPBE against r²SCAN+rVV10": {"on_each_member's_sign": {"agree": 0, "disagree": 1, "too_close_to_tell": 1}, "on_each_pair's_order": {"agree": 1, "disagree": 0}, "mean_difference": -1.75, "mean_absolute_difference_as_percent_of_the_mean_size": 338.8, "mean_absolute_difference_in_changes_between_members_as_percent_of_their_mean_size": 5.1}}}]}